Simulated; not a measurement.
{"formula": "KBa3BiO6", "space_group": "R-3c", "property": "spin–orbit splittings at the band edges", "method": {"name": "r²SCAN with spin–orbit coupling", "program": "dft", "known_error": "In our tests on 11 semiconductors with no atom heavier than tellurium, r²SCAN's split-off energies were typically 5% under the measured ones (in Carrier and Wei, arXiv:cond-mat/0403409), while its gaps are usually too narrow, and its spin splittings have had only one test against measurement (Sakano et al., arXiv:1205.3005)."}, "notes": ["The bands, and so the gap, were made self-consistent with spin–orbit coupling, with no atom moved.", "The crystal has an inversion, which with time reversal keeps every level twofold, so no band's spins are split.", "Coordinates of k are in the reciprocal axes of the conventional cell.", "The remaining notes are on the crystal's structure and ground state.", "The gap in r²SCAN is typically 20 to 30% too narrow, by our tests."], "values": {"r²SCAN_gap_without_the_coupling_eV": 2.28, "r²SCAN_gap_with_the_coupling_eV": 2.31, "valence_top_at": "zone-boundary point k = (0, 0.5, 1)", "conduction_bottom_at": "Γ", "valence_spin_splitting_meV": 0, "valence_spin_splitting_coefficient_α_eV_Å": 0, "conduction_spin_splitting_meV": 0, "conduction_spin_splitting_coefficient_α_eV_Å": 0}, "structure": {"cell": {"a": 10.385, "c": 12.79}, "sites": [["K", "6a", 0, 0, 0.25], ["Ba", "18e", 0.3517, 0, 0.25], ["Bi", "6b", 0, 0, 0], ["O", "36f", 0.023, 0.1806, 0.4051]], "relaxed_in": "r²SCAN", "starting_structure": "a guess, made by putting other elements into another crystal's structure, and relaxing or resizing it with learned potentials"}, "ground_state": {"method": "r²SCAN", "program": "dft", "energy_above_hull_meV_per_atom": 0, "magnetic_order": "none"}, "notes_on_the_results": {"notes": ["Without the coupling, neither edge is a threefold level that lies clear of the other bands, so no split-off energy is given."]}, "run_times": {"this_property": ["r²SCAN+SOC single point with band energies (22 atoms, 3×3×3 k-mesh, with a search for the band edges over many further k-points): 22 s on 16 vCPUs (Intel Xeon)."]}}